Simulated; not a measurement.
{"formula": "SrMnO3", "space_group": "C2/c", "property": "orbital make-up of the electronic states", "method": {"name": "r²SCAN+U (U = 1.7 eV on Mn), with Löwdin's projections of the states", "program": "our DFT code", "known_error": "In our tests on eleven compounds of Cr to Ni, VASP's U, which acts on other orbitals than our DFT code's, gave the d states 1 to 9 points more of the valence edge, in one made the lowest empty state another band's, and moved the d states' centre up by up to 0.4 eV and the anion's p down by up to 0.6 in the five where those were compared, while another choice of orbitals often changes a share by 10 to 60% of itself."}, "notes": ["Our DFT code projects the states on free atoms' orbitals, made orthogonal by Löwdin's method, and our own script averages over energy, so counts and shares are approximate.", "A shell's centre is the mean energy of the middle 80% of its filled states, over all its element's atoms, and its marks are the means around their 10% and 90% points. Its count includes its share of the bonds, so a formally empty shell has one too.", "What a shell has below the lowest energy that is counted, as in the 2s bands of N, O and F, is left out, so its count can be short.", "Energies are from the valence-band top, and states are counted down to −12 eV. A shell may have gaps between its marks, so its centre is a mean and needn't be a level. Weight in a distant band can pull a mark far out, and the centre too.", "The U lowers the filled states of the shell that it acts on and raises the empty ones, so these figures depend on its size.", "The shares of the highest filled and the lowest empty state are means over any states that are degenerate with them. Those within 0.3 eV can differ, since a flatter band nearby can outweigh that state.", "The rest of the states lies in shells that aren't named, such as most elements' outer s, or in no orbital, as between the atoms. Most metals' empty p shells aren't projected on, so their neighbours' counts and shares take in part of that weight.", "The empty d shell of Sr is projected on for the shares, and not for the counts.", "The d shell of Sr is wide enough to take in part of the neighbours' states, so its weight in the filled states can be too high.", "The remaining notes are on the crystal's structure and ground state.", "In our tests on oxides, the gap in r²SCAN with a U missed measured ones by 0.5 eV on average, and was about as often too wide as too narrow.", "r²SCAN+U can choose the wrong magnetic order, or give one to a crystal that really has none."], "values": {"filled_shells": {"Mn 3d": {"electrons_per_atom": 4.8, "centre_eV": -3.52, "lower_mark_eV": -5.4, "upper_mark_eV": -0.9}, "O 2p": {"electrons_per_atom": 5.0, "centre_eV": -2.16, "lower_mark_eV": -4.4, "upper_mark_eV": -0.4}}, "shares_within_0.3_eV_of_the_valence_band_top_percent": {"O 2p": 93, "Mn 3d": 4, "Sr 4d": 2, "the rest": 1}, "shares_within_0.3_eV_of_the_conduction_band_bottom_percent": {"Mn 3d": 61, "O 2p": 31, "Sr 4d": 4, "the rest": 4}, "shares_of_the_highest_filled_state_percent": {"O 2p": 97, "Sr 4d": 2, "Mn 3d": 1, "the rest": 1}, "shares_of_the_lowest_empty_state_percent": {"Mn 3d": 64, "O 2p": 25, "Sr 4d": 8, "the rest": 3}}, "structure": {"cell": {"a": 5.525, "b": 9.445, "c": 4.849, "beta": 99.3}, "sites": [["Sr", "4e", 0, 0.3323, 0.25], ["Mn", "4a", 0, 0, 0], ["O", "4e", 0, 0.8455, 0.25], ["O", "8f", 0.2318, 0.0771, 0.2963]], "relaxed_in": "r²SCAN+U (U = 1.7 eV on Mn)", "starting_structure": "a calculated one from the Alexandria database"}, "ground_state": {"method": "r²SCAN+U", "program": "our DFT code", "energy_above_hull_meV_per_atom": 45, "magnetic_order": "antiferromagnetic"}, "notes_on_the_results": {"notes": ["The remaining notes are on the crystal's structure and ground state.", "The crystal lies 45 meV per atom above another structure of this formula, one from the Materials Project in space group C222_1."]}, "run_times": {"this_property": ["Our DFT code, r²SCAN+U single point with density of states, 2 runs (20 atoms, 90 k-points, 720-point k-mesh for the density of states, spin-polarised): 61 to 66 s each on 16 vCPUs (AMD EPYC).", "Of these, the runs added for the analysis of the shells (methods run: r²SCAN+U) used 18 vCPU-minutes.", "Of these, the runs added for the analysis of the band edges (methods run: r²SCAN+U) used 16 vCPU-minutes.", "A calculation may also rest on runs that weren't added for it."]}}